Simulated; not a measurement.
{"formula": "SrMg2N2", "space_group": "P-3m1", "property": "electric field gradients and quadrupole couplings", "method": {"name": "r²SCAN", "program": "dft", "known_error": "In our tests on 74 crystals, 83 quadrupole couplings of various elements lay typically 10% from the measured ones, and within 25% four times in five, though small ones can be far off."}, "notes": ["The gradients are for atoms at rest. Vzz is the tensor's principal value of largest size. A coupling is the size of eQVzz/h, for the isotope's tabulated quadrupole moment Q (Stone, IAEA, INDC(NDS)-0833, 2021).", "The remaining notes are on the crystal's structure and ground state.", "The gap in r²SCAN is typically 20 to 30% too narrow, by our tests."], "structure": {"cell": {"a": 3.611, "c": 6.346}, "sites": [["Sr", "1a", 0, 0, 0], ["Mg", "2d", "1/3", "2/3", 0.3694], ["N", "2d", "1/3", "2/3", 0.7195]], "relaxed_in": "r²SCAN", "starting_structure": "a calculated one from the Materials Project"}, "values": {"sites": {"Sr": {"Vzz_1e21_V_per_m2": -6.3, "asymmetry": 0.0, "isotope": "87Sr", "quadrupole_coupling_size_MHz": 46.5, "highest_NQR_line_MHz": 7.74}, "Mg": {"Vzz_1e21_V_per_m2": 1.03, "asymmetry": 0.0, "isotope": "25Mg", "quadrupole_coupling_size_MHz": 4.94, "highest_NQR_line_MHz": 1.48}, "N": {"Vzz_1e21_V_per_m2": 0.29, "asymmetry": 0.0, "Vzz_axis": "along c (towards a neighbouring Mg)", "isotope": "14N", "quadrupole_coupling_size_MHz": 0.146, "highest_NQR_line_MHz": 0.109}}}, "ground_state": {"method": "r²SCAN", "program": "dft", "energy_above_hull_meV_per_atom": 0, "magnetic_order": "none"}, "notes_on_the_results": {"notes": ["By Löwdin's projections, N's p orbital along the axis of Vzz holds 1.58 electrons, and the two across it 1.59 each on average. These counts move charge from anions to cations, so they compare only between sites with like neighbours, and to about 0.03 electron. So small an imbalance says little about the gradient."]}, "run_times": {"this_property": ["r²SCAN single point with electric field gradients (5 atoms, 600 k-points): 3 s on 4 vCPUs (Intel Xeon).", "r²SCAN single point (5 atoms, 600 k-points): 3 s on 4 vCPUs (AMD EPYC).", "Together these used 24 vCPU-seconds."]}}